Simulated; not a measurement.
{"title": "On HfF₄(100), SnCl₄ hands one Cl to one Hf atom, and leaves with one of the surface's halogen atoms", "sort": "barrier of a ligand exchange", "process": "A model of a step in thermal atomic layer etching. Materials and reagents are varied systematically, so this pair needn't be a known or workable etch.", "equation": "F* + SnCl₄ → Cl* + SnFCl₃", "notation": "A star marks what is bound to the surface. Each gas is the one written molecule, though some would condense or form dimers, as those of Al and Ga do strongly.", "surface": "HfF₄(100). The reacting atom is one of the top Hf atoms, chosen for its low coordination. It starts with 6 F as neighbours, of which 1 F is terminal. Only paths that hand the ligand to that atom were searched.", "series": [{"series": "On fluorides and fluorinated surfaces, SnCl₄ hands one Cl to a metal atom, and leaves with one of the surface's halogen atoms", "what_changes": "the surface", "here": "HfF₄(100)"}, {"series": "On surfaces of HfF₄, SnCl₄ hands one Cl to a metal atom, and leaves with one of the surface's halogen atoms", "what_changes": "the face or the site", "here": "HfF₄(100)"}, {"series": "On HfF₄(100), a reagent hands one Cl to one Hf atom, and leaves with one of the surface's halogen atoms", "what_changes": "the reagent", "here": "SnCl₄"}, {"series": "On HfF₄(100), MCl₄ hands one Cl to one Hf atom, and leaves with one of the surface's halogen atoms", "what_changes": "the central atom M", "here": "Sn"}], "method": {"slab": "The slab was cut from the crystal, at r²SCAN+rVV10's lattice, as a stoichiometric and nonpolar one whose ending the learned potential PET-MAD chose. Both its sides were relaxed in r²SCAN+rVV10 before its lowest atoms were held. For this record DFT relaxed all but the 54 held atoms of the slab's 160 (Hf₃₂F₁₂₈), in a periodic cell of 12.51 by 12.51 Å at 104° (1.52 nm²) that is 32.5 Å high.", "dft": "Plane-wave PAW DFT, with a cutoff of 570 eV (around which the plane waves fade out), the Γ point alone, Gaussian smearing of 0.02 eV and a dipole correction. Each gas is one molecule in a box, at the same cutoff. Structures were converged on r²SCAN+rVV10's own forces, to 0.03 eV/Å unless a doubt says otherwise, by our optimiser, in which a learned potential only chooses the next point. Each energy is then a single point with a search for lower electronic states, magnetic ones included. The values in HSE06-D3(BJ), rev-vdW-DF2, RPBE and ωB97M-V are such single points on r²SCAN+rVV10's structures, and not those methods' own minima or saddles. RPBE has no dispersion term, so can put a state that dispersion binds, as it does a large adsorbed molecule, far too high.", "search": "Paths were searched with the potential PET-MAD (PET-MAD-S 1.6, learned from r²SCAN without spin), with D3(BJ) added. From 60 choices of reacting atoms it relaxed 224 poses with the bonds half made, tried to climb from 38 of them to saddles, and drove the bonds from 20 other starts, and found 17 paths, repeats included. The choices were of these sorts: Sn goes to a terminal F of the same Hf atom; Sn goes to a terminal F that isn't bonded to that Hf atom; Sn goes to a bridging F of the same Hf atom; Sn goes to a bridging F that isn't bonded to that Hf atom. 3 of the lowest paths were then tried in DFT. The record gives one that runs downhill from the gas if there is one, and otherwise the lowest, preferring those without side reactions. Each saddle has a negative curvature in DFT, and was followed down on both sides. A lower path, or another reaction altogether, may exist. Any barrier between the gas and the path's start wasn't searched for in DFT. Where a path's products lie above its saddle, it was ranked mostly by their energy in the potential. The potential also searched for deeper bound states, from about 30 starts in which the ligand had already passed. In r²SCAN+rVV10, none had a rise to the products over 0.1 eV above the path's largest.", "zero_point_terms": "They are harmonic, from the vibrations of 12 atoms at and around the reacting bonds, with all the others held.", "warnings": "The optimiser's points go through the program's interface for dynamics, which can warn of a trajectory's energy whenever the search jumps to an unrelated structure. A real change of electronic state at a given structure shows against its single point, and is then listed as a doubt."}, "known_errors": ["This sort missed our check against the temperatures at which chlorosilanes begin to exchange Cl for F on fluoride powders, which tests only an order. Over 14 cases, the path's highest point over the free reagent in r²SCAN+rVV10 put 16 of 22 like pairs (73%) in the measured order, where the mark was 75% and chance gives 50%. No other reagent or sort of surface was tested. Si(CH₃)₄, which doesn't react, lay above SiCl₄ on 5 of the 5 fluorides that have both values, where the mark was 5 of 6. No single step's measured barrier was found.", "A search with twice the effort and another seed led DFT to a highest saddle or a product over 0.1 eV lower in 8 of 28 repeated cases (by up to 1.19 eV), and to another sort of outcome in 3. On bare oxides alone, it found a lower one in 4 of 7. A finer k-mesh changed 14 cases' energies by 0.003 eV on average (0.4% of their mean size), and by at most 0.01.", "Molecules and crystals passed our check of the changes between like cases, against measured or tabulated enthalpies, which include the vibrations that these energies lack. r²SCAN+rVV10's mean errors, with their shares of the enthalpies' mean size, were 0.17 eV (5%) for 19 sublimations of halides, 0.10 eV (9%) for 13 gaseous dimers and adducts, 0.31 eV (33%) for 9 gas reactions that each exchange two to four F for Cl (half of it from InF₃ alone) and 0.33 eV (35%) for 4 reactions that form gaseous acetylacetonates. In the first two groups its values mostly lie above the enthalpies. On r²SCAN+rVV10's structures the four shares were 4, 8, 50 and 52% in HSE06-D3(BJ); 11, 10, 39 and 46% in rev-vdW-DF2; 43, 42, 41 and 53% in RPBE; 4, 5, 35 and 24% in ωB97M-V.", "Energies are electronic ones, extrapolated to no smearing, with no zero-point, thermal or entropy terms and no spin–orbit coupling. They hold for this slab and coverage, and the slab's size wasn't varied for this case."], "reacting_bonds": {"site_and_mechanism": "Sn goes to a terminal F of the same Hf atom", "bonds_to_form": ["Cl165–Hf30", "Sn161–F148"], "bonds_to_break": ["Sn161–Cl165"], "bonds_free_to_break_or_stay": ["F148–Hf30"]}, "outcome": "One saddle was found on the path. The step's largest rise is from the adsorbed complex to the products apart.", "values": [{"quantity": "barrier", "definition": "The energy of the saddle less that of the adsorbed complex. The path itself starts 0.07 eV above the latter, and no barrier between those two was calculated.", "eV": {"r²SCAN+rVV10": 0.46, "HSE06-D3(BJ)": 0.46, "rev-vdW-DF2": 0.47, "RPBE": 0.43, "ωB97M-V": 0.45}, "agreement": "The slab's 4 methods with dispersion span 0.02 eV, or 4% of r²SCAN+rVV10's value.", "zero_point_term_to_add_eV": {"r²SCAN+rVV10": 0.0}}, {"quantity": "saddle's energy from the gas", "definition": "The energy of the saddle less that of the reactants apart. It's negative where the saddle lies below the gas's level.", "eV": {"r²SCAN+rVV10": -0.34, "HSE06-D3(BJ)": -0.25, "rev-vdW-DF2": -0.01, "RPBE": 1.05, "ωB97M-V": -0.35}, "agreement": "The slab's 4 methods with dispersion agree on the sign, and span 0.34 eV, or 100% of r²SCAN+rVV10's value. RPBE, without dispersion, has the opposite sign to r²SCAN+rVV10.", "zero_point_term_to_add_eV": {"r²SCAN+rVV10": 0.03}}, {"quantity": "reverse barrier", "definition": "The energy of the saddle less that of the path's end.", "eV": {"r²SCAN+rVV10": 0.09, "HSE06-D3(BJ)": 0.06, "rev-vdW-DF2": 0.06, "RPBE": 0.02, "ωB97M-V": 0.09}, "agreement": "The slab's 4 methods with dispersion span 0.03 eV.", "zero_point_term_to_add_eV": {"r²SCAN+rVV10": 0.0}}, {"quantity": "largest rise", "definition": "Each method's own largest rise from one state to a later one, between the reactants and the products, among the states that it calculated. In r²SCAN+rVV10 it's from the adsorbed complex to the products apart.", "eV": {"r²SCAN+rVV10": 1.36, "HSE06-D3(BJ)": 1.29, "rev-vdW-DF2": 1.07, "RPBE": 1.05, "ωB97M-V": 1.37}, "agreement": "The slab's 4 methods with dispersion span 0.30 eV, or 22% of r²SCAN+rVV10's value.", "zero_point_term_to_add_eV": {"r²SCAN+rVV10": -0.03}}, {"quantity": "adsorption energy", "definition": "The energy of the adsorbed complex less that of the reactants apart. It's negative where the gas binds. That state is a chemically bound adduct, with Sn161–F141 formed. Only places near the reacting sites were searched.", "eV": {"r²SCAN+rVV10": -0.8, "HSE06-D3(BJ)": -0.71, "rev-vdW-DF2": -0.49, "RPBE": 0.63, "ωB97M-V": -0.8}, "agreement": "The slab's 4 methods with dispersion agree on the sign, and span 0.31 eV, or 39% of r²SCAN+rVV10's value. RPBE, without dispersion, has the opposite sign to r²SCAN+rVV10.", "zero_point_term_to_add_eV": {"r²SCAN+rVV10": 0.03}}, {"quantity": "reaction energy", "definition": "The energy of the products apart less that of the reactants apart. It's negative where the step releases energy. The surface after was relaxed from this path's end, and may not be in its lowest form.", "eV": {"r²SCAN+rVV10": 0.56, "HSE06-D3(BJ)": 0.58, "rev-vdW-DF2": 0.58, "RPBE": 0.65, "ωB97M-V": 0.58}, "agreement": "The slab's 4 methods with dispersion agree on the sign, and span 0.02 eV, or 4% of r²SCAN+rVV10's value. RPBE, without dispersion, has the same sign as r²SCAN+rVV10.", "zero_point_term_to_add_eV": {"r²SCAN+rVV10": 0.0}}, {"quantity": "reaction energy before anything leaves", "definition": "The energy of the path's end less that of the reactants apart.", "eV": {"r²SCAN+rVV10": -0.43, "HSE06-D3(BJ)": -0.32, "rev-vdW-DF2": -0.07, "RPBE": 1.03, "ωB97M-V": -0.44}, "agreement": "The slab's 4 methods with dispersion agree on the sign, and span 0.37 eV, or 86% of r²SCAN+rVV10's value. RPBE, without dispersion, has the opposite sign to r²SCAN+rVV10.", "zero_point_term_to_add_eV": {"r²SCAN+rVV10": 0.03}}, {"quantity": "desorption energy of what leaves", "definition": "The energy of the products apart less that of the path's end. It includes the surface's relaxation afterwards, and no barrier to it was searched for.", "eV": {"r²SCAN+rVV10": 0.99, "HSE06-D3(BJ)": 0.89, "rev-vdW-DF2": 0.66, "RPBE": -0.38, "ωB97M-V": 1.02}, "agreement": "The slab's 4 methods with dispersion agree on the sign, and span 0.36 eV, or 36% of r²SCAN+rVV10's value. RPBE, without dispersion, has the opposite sign to r²SCAN+rVV10.", "zero_point_term_to_add_eV": {"r²SCAN+rVV10": -0.04}}], "rate_constants": {"about": "log₁₀ of rates in s⁻¹ over one saddle at one site, by harmonic transition-state theory. Each takes its method's energies, and r²SCAN+rVV10's quantum vibrations of the atoms that the zero-point terms cover, with those under 50 cm⁻¹ raised to that. The spread is that of the methods with dispersion. It isn't the whole error, since tunnelling, other paths, anharmonic motion and the other atoms' entropy are left out. None is given where a barrier is too low for the theory, or from a molecule that the method binds by under 3kT. They haven't been checked against measurements, and aren't rates of growth or etching.", "tables": [{"of": "From the gas over the saddle. It's for a free site and an ideal gas at 1 Torr, and holds while adsorbed molecules mostly desorb again. None is given where they would mostly fill the site. The products lie above this saddle, so the whole step can be far slower.", "rates": [{"celsius": 150, "log10_per_second": {"r²SCAN+rVV10": 3.0, "HSE06-D3(BJ)": 2.0, "rev-vdW-DF2": -0.9, "RPBE": -13.6, "ωB97M-V": 3.1}, "spread_in_decades": 4.0}, {"celsius": 250, "log10_per_second": {"r²SCAN+rVV10": 2.4, "HSE06-D3(BJ)": 1.6, "rev-vdW-DF2": -0.7, "RPBE": -11.0, "ωB97M-V": 2.5}, "spread_in_decades": 3.2}, {"celsius": 350, "log10_per_second": {"r²SCAN+rVV10": 2.0, "HSE06-D3(BJ)": 1.3, "rev-vdW-DF2": -0.6, "RPBE": -9.2, "ωB97M-V": 2.1}, "spread_in_decades": 2.7}]}, {"of": "From the adsorbed complex over the saddle. The molecule can desorb instead, so this doesn't rank gases by how readily they react. The products lie above this saddle, so the whole step can be far slower.", "rates": [{"celsius": 150, "log10_per_second": {"r²SCAN+rVV10": 6.5, "HSE06-D3(BJ)": 6.5, "rev-vdW-DF2": 6.3, "RPBE": null, "ωB97M-V": 6.6}, "spread_in_decades": 0.3}, {"celsius": 250, "log10_per_second": {"r²SCAN+rVV10": 7.6, "HSE06-D3(BJ)": 7.5, "rev-vdW-DF2": 7.4, "RPBE": null, "ωB97M-V": 7.7}, "spread_in_decades": 0.3}, {"celsius": 350, "log10_per_second": {"r²SCAN+rVV10": 8.3, "HSE06-D3(BJ)": 8.3, "rev-vdW-DF2": 8.1, "RPBE": null, "ωB97M-V": 8.3}, "spread_in_decades": 0.2}]}, {"of": "Backwards from the path's end over the saddle. The molecule can desorb instead, so this doesn't rank gases by how readily they react.", "rates": [{"celsius": 150, "log10_per_second": {"r²SCAN+rVV10": 11.2, "HSE06-D3(BJ)": 11.6, "rev-vdW-DF2": 11.6, "RPBE": null, "ωB97M-V": 11.2}, "spread_in_decades": 0.4}, {"celsius": 250, "log10_per_second": {"r²SCAN+rVV10": 11.4, "HSE06-D3(BJ)": 11.7, "rev-vdW-DF2": 11.8, "RPBE": null, "ωB97M-V": 11.5}, "spread_in_decades": 0.4}, {"celsius": 350, "log10_per_second": {"r²SCAN+rVV10": 11.6, "HSE06-D3(BJ)": 11.8, "rev-vdW-DF2": 11.9, "RPBE": null, "ωB97M-V": 11.6}, "spread_in_decades": 0.3}]}]}, "notes": ["The bond Sn161–F148 is already made at the path's start, so the reagent is chemically bound there, and any barrier to that bond's forming is unknown."], "states": {"about": "All of these are r²SCAN+rVV10's, unless a key names another method. An atom's number is its place in the cell, and a bonded neighbour is any atom within about 1.3 times the sum of the covalent radii, which at a saddle can be a mere contact. Energies count from the surface before the step, with any arriving gas far away. An imaginary wavenumber is from DFT's curvature along a direction that the optimiser's model gave, so its size is a lower limit. A slab's gap and edges are those of the whole thin slab at its k-points, surface states and underside included, so they aren't the material's own. Where a molecule has no bound empty level, its LUMO is a state of its box. The dipole is the whole cell's, and is positive where its positive end is on top.", "in_order": [{"state": "the surface before the step", "is": "a minimum", "lengths_Å": {"F148–Hf30": 1.87}, "bonded_neighbours_Å": {"Hf30": "F148 1.87, F128 2.01, F134 2.02, F117 2.02, F139 2.04, F109 2.11", "F148": "Hf30 1.87"}, "bader_charges_e": {"Hf30": 2.91, "F148": -0.66}, "gap_eV": {"r²SCAN+rVV10": 6.05, "HSE06-D3(BJ)": 7.61}, "band_edges_from_the_vacuum_eV": {"r²SCAN+rVV10": {"highest_filled": -10.83, "lowest_empty": -4.78}, "HSE06-D3(BJ)": {"highest_filled": -11.99, "lowest_empty": -4.38}}, "dipole_e_Å": 0.0}, {"state": "the arriving gas", "is": "a molecule of SnCl₄", "lengths_Å": {"Sn161–Cl165": 2.3}, "bonded_neighbours_Å": {"Sn161": "Cl162 2.29, Cl163 2.29, Cl164 2.30, Cl165 2.30", "Cl165": "Sn161 2.30"}, "bader_charges_e": {"Sn161": 2.08, "Cl165": -0.52}, "homo_lumo_gap_eV": {"r²SCAN+rVV10": 4.75, "HSE06-D3(BJ)": 5.72}}, {"state": "the adsorbed complex", "is": "a minimum off the path, the lowest that was found with the gas whole, which may lie at another site", "energy_eV": -0.8, "lengths_Å": {"Sn161–Cl165": 2.29, "Cl162–Hf30": 2.78, "Sn161–F141": 2.48}, "bonded_neighbours_Å": {"Hf30": "F148 1.88, F134 2.04, F117 2.05, F128 2.06, F139 2.07, F109 2.08, Cl162 2.78", "F141": "Hf21 1.95, Sn161 2.48", "Sn161": "Cl164 2.28, Cl165 2.29, Cl163 2.30, Cl162 2.42, F141 2.48", "Cl162": "Sn161 2.42, Hf30 2.78", "Cl165": "Sn161 2.29"}, "bader_charges_e": {"Hf30": 2.9, "F141": -0.74, "Sn161": 2.13, "Cl162": -0.57, "Cl165": -0.47, "sum over the atoms from the gas": 0.1}, "gap_eV": {"r²SCAN+rVV10": 4.07, "HSE06-D3(BJ)": 5.05}, "dipole_e_Å": 0.25, "other_bonds_since_the_reactants": "Hf30–Cl162 and F141–Sn161 formed"}, {"state": "the path's start", "is": "a minimum", "energy_eV": -0.73, "lengths_Å": {"Cl165–Hf30": 2.5, "Sn161–F148": 2.19, "Sn161–Cl165": 2.63, "F148–Hf30": 2.03}, "other_bonds_since_the_reactants": "F145–Sn161 formed"}, {"state": "the saddle", "is": "a saddle", "energy_eV": -0.34, "lengths_Å": {"Cl165–Hf30": 2.4, "Sn161–F148": 2.05, "Sn161–Cl165": 3.17, "F148–Hf30": 2.12}, "angles_deg": {"Sn161–Cl165–Hf30": 83, "F148–Hf30–Cl165": 79, "Cl165–Sn161–F148": 63, "Hf30–F148–Sn161": 127}, "imaginary_wavenumber_per_cm": 36, "bonded_neighbours_Å": {"Hf30": "F109 2.03, F128 2.05, F117 2.05, F134 2.06, F139 2.10, F148 2.12, Cl165 2.40", "F148": "Sn161 2.05, Hf30 2.12", "Sn161": "F148 2.05, Cl164 2.27, Cl163 2.27, Cl162 2.28", "Cl165": "Hf30 2.40"}, "bader_charges_e": {"Hf30": 2.87, "F148": -0.75, "Sn161": 2.2, "Cl165": -0.62}, "gap_eV": {"r²SCAN+rVV10": 3.65, "HSE06-D3(BJ)": 4.65}, "dipole_e_Å": 0.5}, {"state": "the path's end", "is": "a minimum", "energy_eV": -0.43, "lengths_Å": {"Cl165–Hf30": 2.36, "Sn161–F148": 2.1, "Sn161–Cl165": 4.36, "F148–Hf30": 2.07}, "bonded_neighbours_Å": {"Hf30": "F109 2.03, F117 2.07, F128 2.07, F148 2.07, F134 2.12, F139 2.14, Cl165 2.36", "F148": "Hf30 2.07, Sn161 2.10", "Sn161": "F148 2.10, F147 2.22, Cl164 2.28, Cl163 2.29, Cl162 2.29", "Cl165": "Hf30 2.36"}, "bader_charges_e": {"Hf30": 2.86, "F148": -0.76, "Sn161": 2.26, "Cl165": -0.6}, "gap_eV": {"r²SCAN+rVV10": 3.56, "HSE06-D3(BJ)": 4.55}, "dipole_e_Å": 0.28, "other_bonds_since_the_reactants": "F147–Sn161 formed"}, {"state": "the surface after the step", "is": "a minimum", "lengths_Å": {"Cl165–Hf30": 2.3}, "bonded_neighbours_Å": {"Hf30": "F128 2.00, F134 2.02, F117 2.02, F139 2.04, F109 2.10, Cl165 2.30", "Cl165": "Hf30 2.30"}, "bader_charges_e": {"Hf30": 2.82, "Cl165": -0.57}, "gap_eV": {"r²SCAN+rVV10": 4.67, "HSE06-D3(BJ)": 5.77}, "band_edges_from_the_vacuum_eV": {"r²SCAN+rVV10": {"highest_filled": -9.41, "lowest_empty": -4.73}, "HSE06-D3(BJ)": {"highest_filled": -10.09, "lowest_empty": -4.33}}, "dipole_e_Å": 0.04}, {"state": "the leaving gas", "is": "a molecule of SnCl₃F", "lengths_Å": {"Sn161–F148": 1.9}, "bonded_neighbours_Å": {"F148": "Sn161 1.90", "Sn161": "F148 1.90, Cl162 2.29, Cl164 2.29, Cl163 2.29"}, "bader_charges_e": {"F148": -0.69, "Sn161": 2.24}, "homo_lumo_gap_eV": {"r²SCAN+rVV10": 4.89, "HSE06-D3(BJ)": 5.87}}]}, "structures": {"about": "Positions in Å of the reacting groups and the atoms that hold them, with the vacuum along +z. The minima and saddles are r²SCAN+rVV10's. The slab is periodic in its plane, so two bonded atoms may be printed a cell apart.", "the path's start": "Hf30 4.22 6.49 17.82; F109 5.41 6.06 16.20; F117 4.16 4.45 17.78; F128 5.89 7.60 18.19; F134 3.62 8.34 17.24; F139 2.91 6.11 16.24; F145 2.27 3.83 19.27; F147 2.70 10.14 18.87; F148 2.40 6.47 18.72; Sn161 2.14 5.63 20.73; Cl162 2.63 4.07 22.35; Cl163 -0.09 5.42 20.22; Cl164 2.24 7.74 21.65; Cl165 4.71 5.87 20.20", "the saddle": "Hf30 4.26 6.53 17.86; F109 5.39 5.96 16.27; F117 3.91 4.51 18.04; F128 5.77 7.91 17.94; F134 3.54 8.27 17.02; F139 2.76 6.03 16.47; F145 1.47 3.80 18.52; F147 2.85 9.97 18.84; F148 2.67 7.14 19.13; Sn161 2.83 7.89 21.03; Cl162 2.60 6.05 22.34; Cl163 0.88 9.05 21.15; Cl164 4.64 9.24 21.33; Cl165 5.22 6.07 20.01", "the path's end": "Hf30 4.29 6.51 17.88; F109 5.39 5.96 16.26; F117 3.75 4.52 18.08; F128 5.73 8.00 17.94; F134 3.55 8.27 16.95; F139 2.77 6.03 16.45; F145 1.34 3.68 18.48; F147 2.92 9.86 18.86; F148 2.84 7.27 19.16; Sn161 2.43 8.67 20.67; Cl162 1.62 6.90 21.88; Cl163 0.76 10.23 20.81; Cl164 4.53 9.19 21.37; Cl165 5.60 5.83 19.72"}, "run_times": ["search for a molecule's low forms with the learned potential OrbMol-v2, 2 runs (5 atoms): 13 to 14 s each on 8 vCPUs (AMD EPYC).", "search for the step's paths with the learned potential PET-MAD and D3(BJ) (165 atoms): 6,970 s on 16 vCPUs (Intel Xeon).", "r²SCAN+rVV10 relaxation, with the learned potential PET-MAD choosing the steps, 10 runs (160 to 165 atoms): 63 to 602 s each on 16 vCPUs (AMD EPYC, Intel Xeon).", "r²SCAN+rVV10 single point, with a search for lower electronic states, 13 runs (160 to 165 atoms): 143 to 588 s each on 16 vCPUs (AMD EPYC, Intel Xeon).", "r²SCAN+rVV10 relaxation of a molecule in the DFT code, with the learned potential PET-MAD choosing the steps, 3 runs (5 atoms): 15 to 26 s each on 8 vCPUs (AMD EPYC).", "r²SCAN+rVV10 single point of a molecule in the DFT code, with a search for lower electronic states, 5 runs (5 atoms): 20 to 41 s each on 8 vCPUs (AMD EPYC).", "r²SCAN+rVV10 search for saddles and their ends in the DFT code, with the learned potential PET-MAD choosing the steps (165 atoms): 1,805 s on 16 vCPUs (Intel Xeon).", "rev-vdW-DF2 single point of a molecule in the DFT code, with a search for lower electronic states, 4 runs (5 atoms): 17 to 25 s each on 8 vCPUs (AMD EPYC, AMD EPYC 9755).", "RPBE single point of a molecule in the DFT code, with a search for lower electronic states, 4 runs (5 atoms): 9 to 15 s each on 8 vCPUs (AMD EPYC).", "HSE06-D3(BJ) single point of a molecule in the DFT code, with a search for lower electronic states, 2 runs (5 atoms): 20 to 32 s each on 8 vCPUs (AMD EPYC).", "ωB97M-V single point of a molecule in the DFT code, with a search for lower electronic states, 2 runs (5 atoms): 51 to 67 s each on 8 vCPUs (AMD EPYC).", "rev-vdW-DF2 single point, with a search for lower electronic states, 2 runs (160 atoms): 73 to 76 s each on 16 vCPUs (AMD EPYC).", "RPBE single point, with a search for lower electronic states, 2 runs (160 atoms): 57 to 58 s each on 16 vCPUs (AMD EPYC).", "HSE06-D3(BJ) single point, with a search for lower electronic states, 2 runs (160 atoms): 26 to 29 s each on one H200.", "ωB97M-V single point, with a search for lower electronic states, 2 runs (160 atoms): 72 to 73 s each on one H200.", "rev-vdW-DF2 single points on 4 structures in the DFT code, with a search for lower electronic states (165 atoms): 502 s on 16 vCPUs (Intel Xeon).", "RPBE single points on 4 structures in the DFT code, with a search for lower electronic states (165 atoms): 370 s on 16 vCPUs (Intel Xeon).", "HSE06-D3(BJ) single points on 4 structures in the DFT code, with a search for lower electronic states (165 atoms): 9,387 s on 16 vCPUs (Intel Xeon).", "a run of the DFT code that needed more memory (160 atoms): 1,233 s on 16 vCPUs (AMD EPYC).", "ωB97M-V single points on 4 structures in the DFT code, with a search for lower electronic states (165 atoms): 332 s on one H100.", "r²SCAN+rVV10 force constants by finite differences in the DFT code, 5 runs (160 to 165 atoms): 562 to 4,978 s each on 16 vCPUs (AMD EPYC, Intel Xeon).", "r²SCAN+rVV10 force constants by finite differences in the DFT code, 2 runs (5 atoms): 98 to 168 s each on 8 vCPUs (AMD EPYC, AMD EPYC 9755).", "search for bound states with the learned potential PET-MAD and D3(BJ) (165 atoms): 403 s on 16 vCPUs (AMD EPYC).", "search for low forms with the learned potential PET-MAD and D3(BJ) (160 atoms): 2,476 s on 16 vCPUs (AMD EPYC).", "r²SCAN+rVV10 relaxation of a molecule in the DFT code, with the learned potential OrbMol-v2 choosing the steps, 2 runs (5 atoms): 16 to 20 s each on 16 vCPUs (AMD EPYC).", "HSE06-D3(BJ) single point of a molecule in the DFT code, with a search for lower electronic states, 2 runs (5 atoms): 8 to 11 s each on one H200.", "ωB97M-V single point of a molecule in the DFT code, with a search for lower electronic states, 2 runs (5 atoms): 11 to 16 s each on one H200."]}